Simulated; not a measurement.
{"film": "amorphous In₂O₃", "defect": "one added H", "method": "Plane-wave PAW DFT in VASP 6.6.1, with the potentials In_d, Ga_d_GW, Zn, O and H, at 450 eV, in a periodic amorphous cell of about 72 metal atoms, made self-consistent at the one k-point (¼, ¼, ¼). Each run begins with a rough one in PBEsol, which in a charged cell gives a BRMIX warning, as it starts from neutral atoms. Every run is a single point at a structure that r²SCAN relaxed in our DFT code, in a cell that a learned potential had quenched. A defect's structure is a minimum from a search about one site. It needn't be the lowest there, nor its charge the stable one. The cell has one defect for about 100 O, and a uniform background cancels any charge. Its O are matched to the perfect film's by the least movement, which also names any vacant site, and a distance from the defect is from the nearest of that site and its H. r²SCAN and LAK are meta-GGAs, and HSE06 is a screened hybrid. A shift is a core electron's binding energy, as XPS sees it, less its element's mean in the perfect cell. An initial-state shift has no hole, and is that of the depth of r²SCAN's 1s level, for the metals too. A shift with the hole comes from the cost in total energy of taking an electron from one atom's O 1s, In 3d, Ga 2p or Zn 2p shell and out of the cell, while the valence electrons relax, without spin, and the atoms and the other core electrons are held. That cost less the 1s level's depth is set against its mean over eight O, or two atoms of that metal, drawn at random from the perfect cell, and the difference is added to the initial-state shift. A defect's cell is aligned with the perfect one on the levels of the half of the atoms that lie furthest from the defect. The atoms described are any hydroxyl's O, the nearest metal to any H on metal and, where electrons are trapped, the nearby metal or pair of metals whose spheres gain most s electrons in r²SCAN. Beside an H, those must also match the metals that hold the electrons in our DFT code. If that leaves no O or no metal, the most changed one is added, which is that within 4 Å whose 1s level the defect moves most, up or down. In, Ga and Zn count as bonded to O within 2.65, 2.35 and 2.5 Å, and to H within 2.45, 2.2 and 2.25, and H to O within 1.3.", "film's_making": "The film is modelled by 7 cubic, periodic and stoichiometric cells of 180 atoms, with no surface and no hydrogen of their own. A learned potential cooled each from a melt, at 30 K/ps from 1,900 to 700 K, at no pressure. Most compositions were cooled more slowly, but those like this one then tend to crystallise. 5 more of this film's cells were dropped for beginning to crystallise. r²SCAN relaxed the cells to zero pressure, though a cube keeps a shear stress of about 1 GPa, and aged them: it put a vacancy (neutral, and +2) or a proton at each O, or a hydride beside each metal atom, relaxed, undid that and relaxed again, and kept any form that was over 0.04 eV lower with no O–O or metal–metal bond. A wider search can still find lower ones. A sputtered or ALD film isn't made so, and its structure may differ.", "known_errors": "An initial-state shift can have the wrong sign beside a defect: in our first 450 or so defects, r²SCAN's hole added 0.4 to 1.0 eV at a hydroxyl, and took 0.3 to 1.0 eV from a metal with trapped electrons, 0.2 ± 0.1 from a hydride's metal and 0.1 ± 0.2 from an O beside a vacancy. Beside a charged defect that was alone, with no free carriers, the shifts would be roughly 0.2 eV higher for each positive charge and lower for each negative one, which can be 100% of them, and that isn't added. The few drawn atoms leave the zero of the shifts with a hole unsure by about 0.04 eV, or 8% of a shift of 0.5 eV. In five defects' cells, a cutoff of 600 eV or four k-points moved r²SCAN's shifts by at most 0.01 eV, or 2% of their mean size. Between gases, such shifts were within about 5% of those of PySCF with all electrons, though each metal had only two or three gases. No larger cell was tried, and no second code has repeated a film.", "lab_check": "Against hydroxyls' measured O 1s shifts in eight crystalline hydroxides and oxyhydroxides, r²SCAN's were 14% (0.16 eV) off on average, mostly too small, which passes our bar of 25%. LAK's and HSE06's were 12% off. In amorphous InGaZnO₄, ZnGa₂O₄ and ZnAl₂O₄, seven separations of O 1s from a metal's line, less the same in that metal's own oxide, were 92% (0.23 eV) off in r²SCAN, which misses that bar, though the sources themselves scatter by 0.1 to 0.3 eV. The shifts of metal–metal bonds in GaSe and InSe had the right sign and were 33% too small, but are too few for a test. No shift at a vacancy or a hydride was checked.", "series": "XPS shifts: added H atoms in amorphous In₂O₃", "cell": {"name": "cell 7, site 91", "atoms_with_no_defect": "In72 O108", "side_Å": 13.59, "film's_density_g/cm³": 6.77}, "charge": "+1", "hydrogen_is": "a hydroxyl", "atoms_within_4_Å_of_the_defect_or_described_below,_by_their_numbers_in_this_cell,_xyz_in_Å": "H 180: 0.00 0.00 0.00; O 110: 0.34 0.30 0.92; O 77: -0.55 -0.32 -1.38; In 53: 1.92 1.68 0.55; In 52: -1.14 1.92 1.54; In 41: 1.66 -1.53 1.57; In 4: 0.09 -2.28 -1.77; O 125: 1.50 -2.48 -0.24; In 9: -2.72 0.03 -1.10; O 74: 1.54 2.17 -1.51; O 102: -2.49 1.80 -0.02; In 2: -0.29 1.25 -2.89; O 178: -0.30 -1.99 2.44; O 156: 3.14 -0.21 0.46; O 127: 0.44 3.16 0.75; O 105: -1.94 0.47 2.89; O 91: -3.32 -1.26 0.45; In 58: -0.04 -0.25 3.69; In 37: -2.40 -1.61 2.32; In 20: 3.19 -1.57 -1.20; O 123: 0.77 1.67 3.39; O 151: -2.32 0.62 -3.16", "atoms": [{"line": "O 1s of atom 110", "is": "a hydroxyl's O", "neighbours_(and_how_many_O_each_metal_has)": "In at 2.14 Å (5 O), In at 2.28 Å (5 O), In at 2.34 Å (6 O); H at 1.027 Å", "from_the_defect_Å": 1.03, "in_the_perfect_film": "In at 2.10 Å (5 O), In at 2.20 Å (5 O), In at 2.22 Å (6 O), In at 2.23 Å (6 O)", "moved_from_there_Å": 0.49, "initial-state_shift_in_r²SCAN_eV": 0.63, "of_which_the_change_from_the_perfect_film_eV": 0.99, "shift_with_the_hole_eV": {"r²SCAN": 1.2, "LAK": 1.33, "HSE06": 1.2}}, {"line": "In 3d of atom 53", "is": "the most changed metal within 4 Å", "neighbours": "O at 2.10, 2.11, 2.14, 2.16 and 2.25 Å; nearest metal In at 3.23 Å", "from_the_defect_Å": 2.61, "in_the_perfect_film": "O at 2.10, 2.11, 2.12, 2.18 and 2.22 Å; nearest metal In at 3.16 Å", "moved_from_there_Å": 0.13, "initial-state_shift_in_r²SCAN_eV": 0.36, "of_which_the_change_from_the_perfect_film_eV": 0.28, "shift_with_the_hole_eV": {"r²SCAN": 0.31, "LAK": 0.34, "HSE06": 0.3}}], "other_atoms_within_4_Å": {"columns": "the atom (and its neighbours), its distance from the defect in Å, its initial-state shift in r²SCAN, and the change in that from the perfect film, in eV", "rows": ["O 77 (In3) 1.52 0.25 0.43", "In 52 (5 O) 2.71 -0.02 0.07", "In 41 (6 O) 2.74 -0.03 0.22", "In 4 (5 O) 2.89 -0.06 0.15", "O 125 (In3) 2.91 -0.17 0.10", "In 9 (6 O) 2.93 -0.13 0.08", "O 74 (In4) 3.06 0.37 0.08", "O 102 (In3) 3.07 -0.23 0.01", "In 2 (5 O) 3.16 0.12 0.17", "O 178 (In3, was In4) 3.16 -0.02 0.13", "O 156 (In4) 3.18 0.23 0.04", "O 127 (In3) 3.28 -0.29 0.06", "O 105 (In4) 3.51 0.19 -0.03", "O 91 (In4) 3.58 0.45 0.09", "In 58 (5 O, was 6 O) 3.70 -0.03 0.21", "In 37 (6 O) 3.70 0.27 -0.02", "In 20 (5 O) 3.75 0.00 0.09", "O 123 (In3) 3.85 -0.22 0.50", "O 151 (In4) 3.97 -0.13 0.09"]}, "initial-state_shifts_in_r²SCAN_of_the_cell's_107_O_other_than_a_hydroxyl's": {"mean_change_from_the_perfect_film_of_the_11_within_4_Å_eV": 0.14, "greatest_eV": {"here": 0.82, "at_the_same_sites_in_the_perfect_film": 0.82}, "number_over_+0.8_eV": {"here": 1, "at_the_same_sites_in_the_perfect_film": 1}}, "rough_addition_to_the_shifts_beside_the_defect_if_it_were_alone,_with_no_background_or_free_carriers,_as_a_point_charge_in_the_film's_calculated_static_permittivity_eV": 0.15, "mean_seconds_for_one_hole_on_16_vCPUs,_with_the_last_two_starting_from_r²SCAN's_orbitals": {"the start in PBEsol": 364, "r²SCAN": 460, "LAK": 573, "HSE06": 2340}, "run_times": ["r²SCAN ground state, with core levels and field gradients, in VASP, 2 runs (180 to 181 atoms): 405 to 506 s each on 16 vCPUs (AMD EPYC, Intel Xeon).", "single points with a core hole in r²SCAN, then LAK, then HSE06, in VASP, 2 runs (181 atoms): 3,445 to 4,034 s each on 16 vCPUs (AMD EPYC, Intel Xeon).", "LAK ground state, with core levels and field gradients, in VASP (181 atoms): 1,527 s on 16 vCPUs (AMD EPYC).", "HSE06 ground state, with core levels and field gradients, in VASP (181 atoms): 2,967 s on 16 vCPUs (Intel Xeon)."]}